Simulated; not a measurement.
{"formula": "Au8Al2Sn", "space_group": "C2/m", "property": "core-level shift in X-ray photoemission", "of": {"line": "Au 4f", "reference": "gold, in space group 225"}, "method": {"name": "r²SCAN without spin–orbit coupling, with a core electron lifted to the Fermi level on one atom in a supercell of 66 atoms, and the valence electrons relaxed (ΔSCF). Our own script subtracts the reference crystal's result", "program": "VASP 6.6.1", "known_error": "In our tests on 43 lines of metals it missed the measured shifts by 0.3 eV on average, and Pd's and Pt's in intermetallics were about 0.6 too high."}, "notes": ["The sites of Au are numbered as the structure lists them, and a value without a site is the mean over its atoms.", "A positive shift is a higher binding energy than the reference's. The initial-state part is from the level's depth in the ground state, and the screening part is positive where the hole is screened less well than in the reference. Satellites, vibrations and surfaces are left out.", "The level's depth is from the crystal's own cell, and the screening part from two runs of the supercell with the same settings, with the hole and without. There the hole's atom is a species of its own, and the others may have softer PAW files.", "The reference was calculated at its measured structure."], "values": {"binding_energy_from_the_fermi_level_eV": 84.67, "binding_energy_shift_eV": 0.67, "initial_state_part_eV": 0.63, "screening_part_eV": 0.04, "binding_energy_from_the_fermi_level_by_site_eV": {"Au1": 84.51, "Au2": 84.7, "Au3": 84.94, "Au4": 84.53}, "binding_energy_shift_by_site_eV": {"Au1": 0.51, "Au2": 0.7, "Au3": 0.94, "Au4": 0.53}, "initial_state_part_by_site_eV": {"Au1": 0.47, "Au2": 0.67, "Au3": 0.88, "Au4": 0.49}, "screening_part_by_site_eV": {"Au1": 0.04, "Au2": 0.03, "Au3": 0.06, "Au4": 0.03}, "counted_from": "the Fermi level", "reference_counted_from": "the Fermi level"}, "structure": {"cell": {"a": 16.183, "b": 3.812, "c": 6.651, "beta": 105.24}, "sites": [["Au", "4i", 0.0919, 0, 0.4411], ["Au", "4i", 0.1767, 0, 0.9386], ["Au", "4i", 0.3194, 0, 0.7309], ["Au", "4i", 0.4522, 0, 0.2756], ["Al", "4i", 0.2959, 0, 0.3305], ["Sn", "2a", 0, 0, 0]], "relaxed_in": "r²SCAN", "starting_structure": "a calculated one from the Alexandria database"}, "ground_state": {"method": "r²SCAN", "program": "our DFT code", "energy_above_hull_meV_per_atom": 44, "magnetic_order": "none"}, "run_times": {"this_property": ["VASP, r²SCAN ground state with its core levels, 2 runs: 14 s (1 atom, 23×23×23 k-mesh) and 5.6 min (11 atoms, 450 k-points) on 16 vCPUs (AMD EPYC).", "VASP, r²SCAN ΔSCF core-level binding energy from a ground state and a core-hole run, 5 runs: from 2.1 min (27 atoms, 4×4×4 k-mesh) to 19 min (66 atoms, 24 k-points) on 16 vCPUs (AMD EPYC), summing to 67 min.", "Together these used 19 vCPU-hours.", "Its runs, timed or not, include those on its reference."]}}